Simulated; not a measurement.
{"formula": "KZn2(BO3)Cl2", "space_group": "R32", "property": "self-trapping of a carrier as a small polaron", "of": {"carrier": "electron"}, "method": {"name": "r²SCAN supercell at one k-point, searched from several distortions in PBEsol, with the carrier's self-interaction avoided by taking its energy from an orbital of the distorted, neutral cell and its forces from a run with a twentieth of it, and corrected for the cell's size", "program": "VASP 6.6.1, with our DFT code for the permittivities, and pydefect 0.10.1 for the correction", "known_error": "In 34 cases in oxides and halides, of which only three were free holes, it agreed with measurement on whether a carrier traps itself."}, "notes": ["A starting distortion around a single atom was calculated for Zn, and for no other element.", "The remaining notes are on the crystal's structure and ground state.", "The gap in r²SCAN is typically 20 to 30% too narrow, by our tests."], "values": {"trapping_energy_eV": 0.0}, "structure": {"cell": {"a": 4.948, "c": 26.383}, "sites": [["K", "3a", 0, 0, 0], ["Zn", "6c", 0, 0, 0.1944], ["B", "3b", 0, 0, 0.5], ["O", "9e", 0.2774, 0, 0.5], ["Cl", "6c", 0, 0, 0.2798]], "relaxed_in": "r²SCAN", "starting_structure": "a calculated one from the Materials Project"}, "ground_state": {"method": "r²SCAN", "program": "our DFT code", "energy_above_hull_meV_per_atom": 0, "magnetic_order": "none"}, "notes_on_the_results": {"notes": ["The supercell has 54 atoms, and its images lie 9.9 Å apart. In that cell, at one mean-value k-point, away from Γ, VASP relaxed two starting distortions with PBEsol, in which none bound the electron, and then the likeliest of them with r²SCAN. In r²SCAN, at that k-point, the undistorted cell's lowest empty orbital is 35% on Zn, 29% on O, 22% on Cl and 12% on K, counting only what lies within spheres about the atoms, which would miss much of it if it is s-like. The electron's level is the energy of the lowest empty orbital of the distorted, neutral cell.", "A localised electron is only metastable, and costs 0.14 eV more than a free one at the conduction-band bottom. So the trapping energy is given as 0. Its level lies 1.82 eV below that edge, and the distortion costs 1.96 eV.", "49% of its orbital is on one Zn, with 17% on one Cl and 21% in all on three O nearby. The Zn's 3 bonds to O, of 1.95 Å, lengthen by 0.15 Å, and its bond to Cl, of 2.25 Å, lengthens by 0.53 Å.", "These energies already include pydefect's correction for the cell's small size, mostly for the ions' polarisation beyond it. It lowers the electron's energy by 0.39 eV and deepens its level by 0.79 eV, but those parts depend on the supercell, and only the totals belong to the crystal. The correction uses a high-frequency permittivity of 2.4, and a static permittivity of 4.6 to 5.6 by axis."]}, "run_times": {"this_property": ["Our DFT code, r²SCAN single point (9 atoms, 50 k-points): 5 s on 4 vCPUs (AMD EPYC).", "Our DFT code, r²SCAN DFPT Γ-point phonons, permittivity and Born charges with their ground state (9 atoms, 50 k-points, further k-points of its own for the field's response): 16 s on 16 vCPUs (AMD EPYC).", "pydefect, finite-size charge corrections: 4 s on 4 vCPUs (AMD EPYC)."]}}